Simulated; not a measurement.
{"formula": "Zr3TiN4", "space_group": "Pm-3m", "property": "magnetic moments under pressure", "method": {"name": "r²SCAN, from cells of slightly less and more volume with the shape and atoms relaxed, at 0 K", "program": "dft", "known_error": "In our tests of r²SCAN on three strongly magnetic metals, the net moment's fall with pressure was within 12% of the measured one in two of them, but three times too small in YFe₂, and in 29 crystals whose d ln m/d ln V was 1 or more, another meta-GGA found no magnetic order in half, and typically differed by a factor of two in the rest."}, "caution": "The crystal's structure or ground state is in some doubt; see the notes after the results.", "structure": {"cell": {"a": 4.517}, "sites": [["Zr", "3c", 0, 0.5, 0.5], ["Ti", "1a", 0, 0, 0], ["N", "1b", 0.5, 0.5, 0.5], ["N", "3d", 0.5, 0, 0]], "relaxed_in": "r²SCAN", "starting_structure": "an ordered model of a disordered alloy, made by putting other elements into a structure from the Materials Project or the Crystallography Open Database and relaxing it with the learned potential PET-OMat"}, "values": {"log_moment_slope_with_log_volume": null, "hydrostatic_bulk_modulus_GPa": null}, "ground_state": {"method": "r²SCAN", "program": "dft", "energy_above_hull_meV_per_atom": 63, "magnetic_order": "antiferromagnetic", "kind_of_order_is_decided_in_this_method": false}, "notes_on_the_results": {"notes": ["The moments end in another state, even with no strain, so the numbers that follow may be far off, and don't count as results. With 2% less and more volume (steps of 0.02 in ln V), and the shape and atoms relaxed, in the same magnetic order, the pressure changes by +5.47 and −4.90 GPa, which is a bulk modulus of 259 GPa. The moments are too weak for a slope, at 0.034 μB per atom. From the squeezed cell to the stretched one, the integral of the spin density's size is 0.000, 0.034 and 0.069 μB per atom.", "The remaining notes are on the crystal's structure and ground state.", "The magnetic order is undecided, since the lowest states are too close to rank with confidence. Only some starts reach its moments, and DFT often gives such a metal moments that the real one lacks, so this one's may not be real."]}, "run_times": {"this_property": ["r²SCAN relaxation in a fixed cell, 7 runs (16 atoms, 448 k-points, spin-polarised, 1 step): 10 to 19 s each on 16 vCPUs (AMD EPYC), summing to 1.7 min."]}}